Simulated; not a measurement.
{"formula": "Sc3Ni3Zn", "space_group": "Cmcm", "property": "electric field gradients and quadrupole couplings", "method": {"name": "r²SCAN", "program": "our DFT code", "known_error": "In our tests on 74 crystals, 83 quadrupole couplings of various elements lay typically 10% from the measured ones, and within 25% four times in five, though small ones can be far off."}, "notes": ["The gradients are for atoms at rest. Vzz is the tensor's principal value of largest size. A coupling is the size of eQVzz/h, for the isotope's tabulated quadrupole moment Q (Stone, IAEA, INDC(NDS)-0833, 2021). A site's number counts its element's sites in the structure's order."], "caution": "Some of these results are doubtful; see the notes after them.", "structure": {"cell": {"a": 4.033, "b": 9.132, "c": 12.127}, "sites": [["Sc", "4c", 0, 0.0191, 0.25], ["Sc", "8f", 0, 0.301, 0.1047], ["Ni", "4c", 0, 0.7347, 0.25], ["Ni", "8f", 0, 0.4102, 0.592], ["Zn", "4a", 0, 0, 0]], "relaxed_in": "r²SCAN", "starting_structure": "a calculated one from the Alexandria database"}, "values": {"sites": {"Sc1": {"Vzz_1e21_V_per_m2": 0.7, "asymmetry": 0.6, "Vzz_axis": "along c", "isotope": "45Sc", "quadrupole_coupling_size_MHz": 3.75, "highest_NQR_line_MHz": 0.773}, "Sc2": {"Vzz_1e21_V_per_m2": 2.13, "asymmetry": 0.26, "Vzz_axis": "at 57° to its shortest bond (to Ni)", "isotope": "45Sc", "quadrupole_coupling_size_MHz": 11.3, "highest_NQR_line_MHz": 2.41}, "Ni1": {"Vzz_1e21_V_per_m2": 2.33, "asymmetry": 0.91, "isotope": "61Ni", "quadrupole_coupling_size_MHz": 9.13, "highest_NQR_line_MHz": 5.16}, "Ni2": {"Vzz_1e21_V_per_m2": 5.73, "asymmetry": 0.07, "isotope": "61Ni", "quadrupole_coupling_size_MHz": 22.5, "highest_NQR_line_MHz": 11.2}, "Zn": {"Vzz_1e21_V_per_m2": 9.34, "asymmetry": 0.52, "isotope": "67Zn", "quadrupole_coupling_size_MHz": 27.5, "highest_NQR_line_MHz": 7.88}}}, "ground_state": {"method": "r²SCAN", "program": "our DFT code", "energy_above_hull_meV_per_atom": 23, "magnetic_order": "none"}, "notes_on_the_results": {"notes": ["The gradient at Ni1 and Ni2 is less sure than the known error says. In our repeats of gradients over 0.3 × 10²¹ V/m² that passed our other checks, our DFT code's and VASP's sizes differed by over a quarter at 17 of 48 sites of Ni and 12 of 44 of Ir, against 4% of all others.", "At Ni1, Ni2 and Zn, a coarser mesh of k-points may change the gradient by up to a quarter, or by 0.04 × 10²¹ V/m² where it is small.", "Where the asymmetry is near 1, Vzz's sign and axis say little."]}, "run_times": {"this_property": ["Our DFT code, r²SCAN single point with electric field gradients, 2 runs (14 atoms): 15 s (384 k-points) and 30 s (882 k-points) on 16 vCPUs (AMD EPYC)."]}}